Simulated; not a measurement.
{"formula": "TaNS", "space_group": "R-3m", "property": "refractive index and optical absorption", "method": {"name": "r²SCAN+rVV10 by independent particles, moved to HSE06's gap, without excitons, local fields, phonons or spin–orbit coupling", "program": "dft", "known_error": "In our tests on 54 crystals with direct gaps over 1.2 eV, it missed the refractive index measured below the gap by 3% on average, while Abbe numbers were about a quarter too high, and absorption near the edge was often only half the measured."}, "notes": ["Local fields would lower the index and the absorption most for light polarised perpendicular to its layers. In our tests on four layered semiconductors, that index less the one within the layers was 0.2 to 0.6 too high, so a large birefringence may be half the real one, and a small one many times too small or of the wrong sign.", "The onsets share the error of HSE06's gap. In our tests on 150 semiconductors to which it gave 1 to 4 eV, HSE06 missed the measured gap by 0.3 eV on average, and was up to about 1 eV too narrow in ionic ones.", "Coordinates of k are in the reciprocal axes of the conventional cell."], "caution": "Some of these results are doubtful; see the notes after them.", "values": {"refractive_index_at_long_wavelengths": 3.21, "electronic_permittivity": 10.3, "refractive_index_at_589_nm": 3.67, "refractive_index_at_589_nm_by_polarisation": {"across c": 3.93, "along c": 3.15}, "birefringence_at_long_wavelengths": 0.475, "birefringence_at_589_nm": 0.78, "abbe_number": null, "onset_of_direct_absorption_at_1_per_μm_eV": 1.56, "onset_above_band_gap_eV": 0.03, "onset_of_direct_absorption_at_10_per_μm_eV": 1.99, "direct_absorption_at_589_nm_per_μm": 15, "efficiency_of_an_ideal_solar_cell_0.5_μm_thick_by_direct_absorption_percent": 30.6}, "structure": {"cell": {"a": 3.433, "c": 27.318}, "sites": [["Ta", "6c", 0, 0, 0.217], ["N", "6c", 0, 0, 0.1384], ["S", "6c", 0, 0, 0.391]], "relaxed_in": "r²SCAN+rVV10", "starting_structure": "a calculated one from the Alexandria database"}, "ground_state": {"method": "r²SCAN+rVV10", "program": "dft", "energy_above_hull_meV_per_atom": 0, "magnetic_order": "none"}, "notes_on_the_results": {"notes": ["Every transition is moved up by 0.49 eV, which makes the least direct gap 1.53 eV, as in HSE06. That is also its band gap.", "The transition across r²SCAN+rVV10's least direct gap, at the zone-boundary point k = (0, 0, 1.5), is forbidden or nearly so: its Kane energy 2|p|²/m is under 0.01 eV. The first transition at that point whose mean Kane energy is 1 eV or more lies 0.49 eV higher.", "Some polarisation reaches 1 per μm at 1.55 eV, and at 2.00 eV all of them do, a spread of 0.45 eV. By axis, it is first reached at 1.55 eV across c and 2.00 eV along c.", "Up to 9 eV, the mean ε₂, smoothed by 0.1 eV, has peaks of 4.8 at 2.2 eV, 14 at 4.0 eV and 12 at 7.8 eV.", "Light of 589 nm lies above the direct gap, so the index there is the real part of a complex one, which we haven't tested and which can change fast with the wavelength. The mean index doesn't rise from 656 nm to 486, where it is 3.75 and 3.51, so it has no Abbe number.", "Sunlight (AM1.5G) offers 28.1 mA/cm² above the band gap of 1.53 eV, of which a film 500 nm thick on a mirror, with no reflection at its front, absorbs 27.1. With only the radiative loss of a perfect absorber with that gap, a film's efficiency would be 30.6%.", "Spin–orbit coupling, which is left out, narrows the least direct gap by 0.11 eV, and may move the onsets by as much.", "The remaining notes are on the crystal's structure and ground state.", "The crystal's relaxation moved far from the starting structure.", "At its size, the gap in r²SCAN+rVV10 is typically 20 to 40% too narrow, by our tests, and can be under half the real one."]}, "run_times": {"this_property": ["HSE06 single point with band energies (6 atoms, 169 k-points, bands at 3 k-points): 14 s on 16 vCPUs (AMD EPYC).", "r²SCAN+rVV10 single point with independent-particle optics (6 atoms, 169 k-points, 54 bands, k·p interpolation between the k-points): 19 s on 4 vCPUs (AMD EPYC).", "r²SCAN+rVV10 single point with independent-particle optics (6 atoms, 169 k-points, 1 k-point for the optics, 19 empty bands): 9 s on 4 vCPUs (AMD EPYC).", "Together these used 5.6 vCPU-minutes."]}}